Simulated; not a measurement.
{"formula": "VB3", "space_group": "C2/m", "property": "Bader charges", "method": {"name": "r²SCAN, with Bader's analysis of the density", "program": "our DFT code", "known_error": "In our tests on over 100 crystals, our DFT code's and VASP's mean charges of an element differed by 0.01 e in the median, and by about 0.3 e at most, in perchlorates, where our DFT code's match a calculation with all the electrons."}, "notes": ["Sites are numbered by element in the order of the structure's list, and are given only where an element's atoms differ by 0.05 e or more.", "A Bader charge is not an oxidation state: in a salt it's usually smaller, and in an alloy it also counts how the atoms share the space.", "Our own script averages the atoms' charges, and gives any maximum of the density on a bond between two like atoms of a non-metal or metalloid to those atoms.", "Electrons between the atoms, as in an electride, count as an atom's unless the density has a maximum there."], "values": {"mean_charges_e": {"V": 1.28, "B": -0.43}, "charges_of_unlike_sites_e": {"B1": -0.21, "B2": -0.32, "B3": -0.75}, "mean_basin_volumes_Å3": {"V": 7.8, "B": 7.7}}, "structure": {"cell": {"a": 7.586, "b": 2.942, "c": 5.89, "beta": 110.31}, "sites": [["V", "4i", 0.1914, 0, 0.1668], ["B", "4i", 0.0554, 0, 0.7162], ["B", "4i", 0.19, 0, 0.5257], ["B", "4i", 0.462, 0, 0.1229]], "relaxed_in": "r²SCAN", "starting_structure": "a calculated one from the Open Quantum Materials Database"}, "ground_state": {"method": "r²SCAN", "program": "our DFT code", "energy_above_hull_meV_per_atom": 35, "magnetic_order": "none"}, "run_times": {"this_property": ["Our DFT code, r²SCAN single point with Bader charges (8 atoms, 1,512 k-points): 10 s on 16 vCPUs (AMD EPYC)."]}}